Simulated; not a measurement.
{"formula": "AuBiSb", "space_group": "P2_13", "property": "plasma frequency and Fermi velocity", "method": {"name": "r²SCAN+rVV10", "program": "The DFT code and BoltzTraP2 26.3.1", "known_error": "In our tests on 28 metals, its plasma frequencies missed the measured ones by 13% in the median and were mostly too high, most of all in the magnets Fe and FeSn, at 1.7 and 2.6 times the measured."}, "notes": ["BoltzTraP2 interpolated the bands from 292 irreducible k-points. The sums over the Fermi surface are at 300 K, without spin–orbit coupling. The plasma frequency is Drude's, unscreened. All electrons are taken to have one mean free path λ, which isn't calculated. Correlations that make electrons heavier are left out."], "structure": {"cell": {"a": 6.815}, "sites": [["Au", "4a", 0.01, 0.01, 0.01], ["Bi", "4a", 0.3714, 0.3714, 0.3714], ["Sb", "4a", 0.6235, 0.6235, 0.6235]], "relaxed_in": "r²SCAN+rVV10", "starting_structure": "a calculated one from the Alexandria database"}, "values": {"plasma_frequency_eV": 4.8, "rms_fermi_velocity_1e5_m_per_s": 7.56, "resistivity_times_mean_free_path_1e-16_ohm_m2": 16.9}, "ground_state": {"method": "r²SCAN+rVV10", "program": "dft", "energy_above_hull_meV_per_atom": 0, "magnetic_order": "none"}, "notes_on_the_results": {"notes": ["On their own k-mesh, these sums have 0.41 states per eV and atom at the Fermi level."]}, "run_times": {"this_property": ["r²SCAN+rVV10 single point with band energies (12 atoms, 128 k-points, bands at 22 k-points): 25 s on 4 vCPUs (AMD EPYC).", "r²SCAN+rVV10 single point with band energies, 6 runs (12 atoms, 128 k-points): from 12 s (bands at 48 k-points) to 51 s (bands at 320 k-points) on 16 vCPUs (AMD EPYC), summing to 3.4 min.", "BoltzTraP2, band interpolation and Boltzmann transport, 4 runs (12 atoms, 4 bands): from 3 s (22 irreducible k-points) to 5 s (292 irreducible k-points) on 4 vCPUs (Intel Xeon), summing to 17 s.", "Together these used 58 vCPU-minutes."]}}